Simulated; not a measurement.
{"formula": "C24H24FeN6O2S2", "space_group": "P-1", "property": "relaxed structure and formation energy", "method": {"name": "r²SCAN+rVV10", "program": "dft", "known_error": "On molecular and organic crystals with hydrogen in our tests, none with a Hubbard U, it put 14 formation energies 0.1 eV per atom below their measured enthalpies, and made volumes 5% too small, on average. Its competing phases and elements may have used any of our builds. Put on one zero, their energies agreed within 0.13 meV per atom in nine of ten, but about one magnetic run in fifty ended in another state."}, "notes": ["DFT took every step of the relaxation. No distortion of lower symmetry was looked for, except any that an order of spins or orbitals brings, so the crystal may be unstable against one.", "The hull is built from a list of measured and predicted phases of these elements, in the same method. Most of those were relaxed by a learned potential and then loosely by DFT, which in a few left the potential's cell as it was.", "In our tests the cohesive energies of 22 transition metals missed by 0.4 eV per atom on average, and a compound carries its elements' errors in proportion.", "The formation energy leaves out zero-point energy, which matters with so much hydrogen.", "The cohesive energy is relative to free atoms, and not to free molecules.", "An organic compound can lie far above the hull and still keep, since its bonds change only over high barriers.", "The groups are judged by their atoms' distances, and leave out bonds to metals.", "A label such as N1 counts that element's sites, in the structure's order.", "Our list of phases has no other structure of this formula, so none was compared.", "Without a U, the gap in r²SCAN+rVV10 of a compound with moments on an open d shell can be several times too narrow.", "r²SCAN+rVV10 can choose the wrong magnetic order, or give one to a crystal that really has none."], "caution": "Some of these results are doubtful; see the notes after them.", "values": {"formation_energy_eV_per_atom": -0.082, "energy_above_hull_meV_per_atom": 222, "cohesive_energy_eV_per_atom": 4.94, "band_gap_eV": 0.77, "gap_is_direct": true, "least_direct_gap_eV": 0.77, "density_g_per_cm3": 1.59, "volume_Å3_per_atom": 9.69, "magnetic_order": "ferromagnetic", "kind_of_order_is_decided_in_this_method": false, "net_moment_μB_per_formula_unit": 4.0, "covalent_groups_of_non_metals_per_formula_unit": {"C10H8N2": 2, "CNS": 2, "CH4O": 2}, "dimensions_of_bonding": 0, "is_polar": false, "nearest_neighbours_Å": {"H–O": 1.01, "H–C": 1.08, "N–C": 1.18, "C–C": 1.38, "C–S": 1.62, "N–Fe": 2.07}, "neighbours": {"N1": "2 C at 1.34 Å (119° apart)", "N2": "2 C at 1.34 Å (118° apart) and 1 Fe at 2.22 Å", "N3": "1 C at 1.18 Å and 1 Fe at 2.07 Å (C–N–Fe 151°)", "H1": "1 O at 1.01 Å, facing 1 N at 1.67 Å (O–H···N 174°)", "H2, H3, H4, H5, H6, H7, H8, H9, H10, H11 and H12": "1 C at 1.08 to 1.09 Å", "Fe": "4 N (2 at 2.07 and 2 at 2.22 Å) and 2 O at 2.13 Å [FeN₄O₂ octahedron, angles 86 to 94°]", "C1, C2, C3 and C9": "1 H at 1.08 Å, 1 N at 1.34 Å and 1 C at 1.38 to 1.40 Å (N–C–C 122 to 124°)", "C4 and C7": "3 C at 1.40 to 1.48 Å", "C5, C8, C11 and C12": "1 H at 1.08 Å and 2 C at 1.38 to 1.40 Å (C–C–C 119 to 120°)", "C6": "1 N at 1.18 Å and 1 S at 1.62 Å (N–C–S 178°)", "C10": "3 H at 1.09 Å and 1 O at 1.42 Å", "O": "1 H at 1.01 Å, 1 C at 1.42 Å and 1 Fe at 2.13 Å (C–O–Fe 123°)", "S": "1 C at 1.62 Å"}, "lowest_mixture_of_other_formulas": [{"formula": "C", "share_of_atoms": 0.403}, {"formula": "NH3·H2O", "space_group": "Pbca", "share_of_atoms": 0.237, "formation_energy_eV_per_atom": -0.675}, {"formula": "NH3", "space_group": "P2_13", "share_of_atoms": 0.203, "formation_energy_eV_per_atom": -0.365, "structure_is_from": "the Materials Project"}, {"formula": "NH4FeS2", "space_group": "C2/m", "share_of_atoms": 0.136, "formation_energy_eV_per_atom": -0.474, "structure_is_from": "our own calculations"}, {"formula": "CH4", "space_group": "I-43m", "share_of_atoms": 0.021, "formation_energy_eV_per_atom": -0.258, "structure_is_from": "the Materials Project"}], "energy_above_that_mixture_meV_per_atom": 222}, "structure": {"cell": {"a": 7.671, "b": 8.907, "c": 9.193, "alpha": 100.9, "beta": 94.89, "gamma": 110.02}, "sites": [["N", "2i", 0.0824, 0.3819, 0.7696], ["N", "2i", 0.1752, 0.2334, 0.1633], ["N", "2i", 0.198, 0.0433, 0.8576], ["H", "2i", 0.0366, 0.7691, 0.1529], ["H", "2i", 0.0664, 0.1728, 0.3496], ["H", "2i", 0.0539, 0.2206, 0.5706], ["H", "2i", 0.1236, 0.5608, 0.9628], ["H", "2i", 0.299, 0.7919, 0.8546], ["H", "2i", 0.2958, 0.3154, -0.0119], ["H", "2i", 0.3279, 0.8276, 0.2402], ["H", "2i", 0.3573, 0.7336, 0.5943], ["H", "2i", 0.3372, 0.0323, 0.2602], ["H", "2i", 0.4022, 0.9347, 0.0983], ["H", "2i", 0.436, 0.6755, 0.4022], ["H", "2i", 0.4686, 0.6039, 0.1377], ["Fe", "1a", 0, 0, 0], ["C", "2i", 0.113, 0.3492, 0.6282], ["C", "2i", 0.1504, 0.538, 0.8483], ["C", "2i", 0.1571, 0.2724, 0.3079], ["C", "2i", 0.2137, 0.4701, 0.5575], ["C", "2i", 0.2505, 0.6669, 0.7885], ["C", "2i", 0.2384, 0.0392, 0.7361], ["C", "2i", 0.2444, 0.4302, 0.4008], ["C", "2i", 0.2823, 0.6325, 0.642], ["C", "2i", 0.2856, 0.3522, 0.1052], ["C", "2i", 0.3059, 0.9155, 0.1797], ["C", "2i", 0.3599, 0.5511, 0.3374], ["C", "2i", 0.3801, 0.5113, 0.1886], ["O", "2i", 0.1173, 0.8536, 0.1026], ["S", "2i", 0.2915, 0.0269, 0.5688]], "relaxed_in": "r²SCAN+rVV10", "before_relaxation": {"source": "a measured one from the Crystallography Open Database", "space_group": "P-1", "cell": {"a": 8.293, "b": 9.051, "c": 9.078, "alpha": 97.57, "beta": 96.83, "gamma": 111.47}, "sites": [["N", "2i", 0.0728, 0.3789, 0.7604], ["N", "2i", 0.1767, 0.2317, 0.163], ["N", "2i", 0.1833, 0.0487, 0.8502], ["H", "2i", 0.064, 0.795, 0.147], ["H", "2i", 0.0646, 0.1938, 0.3418], ["H", "2i", 0.0666, 0.2366, 0.573], ["H", "2i", 0.1109, 0.5576, 0.9286], ["H", "2i", 0.2695, 0.7683, 0.8174], ["H", "2i", 0.3208, 0.3179, 0.011], ["H", "2i", 0.3224, 0.8231, 0.2057], ["H", "2i", 0.3286, 0.7109, 0.5755], ["H", "2i", 0.3357, 0.0051, 0.2468], ["H", "2i", 0.3728, 0.9408, 0.0867], ["H", "2i", 0.4399, 0.6419, 0.3967], ["H", "2i", 0.489, 0.5716, 0.1539], ["Fe", "1a", 0, 0, 0], ["C", "2i", 0.109, 0.3465, 0.6226], ["C", "2i", 0.1339, 0.5336, 0.8301], ["C", "2i", 0.1512, 0.2729, 0.3031], ["C", "2i", 0.2058, 0.4654, 0.548], ["C", "2i", 0.229, 0.6596, 0.765], ["C", "2i", 0.2344, 0.0476, 0.7359], ["C", "2i", 0.2436, 0.4242, 0.3956], ["C", "2i", 0.2645, 0.6255, 0.6225], ["C", "2i", 0.301, 0.3441, 0.1103], ["C", "2i", 0.3019, 0.9111, 0.1652], ["C", "2i", 0.3724, 0.5373, 0.3379], ["C", "2i", 0.401, 0.4959, 0.1944], ["O", "2i", 0.1205, 0.8596, 0.1022], ["S", "2i", 0.3011, 0.0396, 0.5743]]}}, "measured": ["The calculation began from the structure of COD 7242184 (Adams et al., CrystEngComm, 2011, doi:10.1039/c1ce05352c)."], "notes_on_the_results": {"notes": ["Its volume ends 8% smaller and its cell's a ends 8% shorter than in the measured structure from which it began. The calculation leaves out thermal and zero-point expansion.", "The strongest bonds, judged by their lengths, form separate FeC₂₄O₂N₆H₂₄S₂ groups, and the shortest contact between those is N–H at 1.67 Å. Between atoms other than H it is N–O at 2.68 Å.", "The formation energy is relative to N₂ molecules, H₂ molecules, ferromagnetic bcc Fe, graphite, O₂ molecules and orthorhombic S₈.", "The magnetic order is undecided, since the lowest states are too close to rank with confidence. The spins lie 7.7 Å or more apart and hardly couple, so they would be paramagnetic at all but the lowest temperatures.", "The band gap is direct, at the zone-boundary point k = (0.5, 0, −0.5). Both edges of the gap belong to the minority spin. Here k is in the reciprocal axes of the conventional cell."]}, "run_times": {"relaxation_and_ground_state": ["The learned potential PET-OMat, first guess at the structure, which DFT may not use (59 atoms): 28 s on 4 vCPUs (Intel Xeon).", "r²SCAN+rVV10 single point, 42 runs: from 7 s (59 atoms, 36 k-points, light settings) to 4.4 min (59 atoms, 96 k-points, spin-polarised) on 16 vCPUs, summing to 37 min.", "r²SCAN+rVV10 relaxation, 22 runs: from 37 s (59 atoms, 80 k-points, 2 steps) to 8.6 min (118 atoms, 18 k-points, spin-polarised, 20 steps) on 16 vCPUs, summing to 50 min.", "r²SCAN+rVV10 single point with band energies, 3 runs (59 atoms, 80 k-points, spin-polarised): from 60 s (bands at 76 k-points) to 4.8 min (bands at 156 k-points) on 16 vCPUs, summing to 7.1 min.", "Together these used 25 vCPU-hours."]}}